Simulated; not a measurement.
{"material": "amorphous SiO₂/largely crystalline HfO₂ with an oxide layer of 50% Ho and 50% W", "family": "dipole layers between amorphous silica and largely crystalline hafnia", "design": {"dopant": "W", "codopant": "Ho", "share": 50}, "added_cations_1e14_per_cm2": {"Ho": 3.63, "W": 3.63}, "method": "Learned potentials made this structure. NEP89 quenched the two films, and PET-MAD relaxed them, and then, with every mass set to 25 u, melted the middle of the stack at 5000 K, held it at 3200 K for 4.5 ps, cooled it to 1400 K in 9 ps and then to 100 K, and relaxed it. r²SCAN in our DFT code at 500 eV (PAW, Γ point, dipole correction) then relaxed it for up to 12 steps, towards 0.12 eV/Å. Atoms tagged 0 stayed where the potentials put them, and those tagged 2 moved as one body. The undoped stacks' and crystalline oxides' values were calculated beforehand in our DFT code, with the same PAW files. A threshold shift is the vacuum step of a blank, which is the same stack with a layer of HfO₂, less this stack's. The learned potential is poor for open 4f shells, so it melted Y in place of Ho, and only the DFT relaxation tells the two apart. There Ho is trivalent, with its 4f electrons held in the core, so their levels are left out of the gap.", "check_against_measurements": "This method missed its check: for six elements, differences between mean shifts were 0.32 V off, where 0.25 was allowed and predicting no change gives 0.44. That supports a large change's direction, and not its size. The other quantities are unchecked. No measured shift was compared for Ho. No measured shift was compared for W.", "limits": "There is no silicon channel, gate metal or fixed charge, and the layer was put at the interface by hand. The potentials have no explicit long-range electrostatics. PET-MAD's energies favour large dipoles more than r²SCAN's do, so it probably exaggerates differences between layers. The slab's free faces can set its gap. The melt's height is fixed by an assumed volume for each oxide, which the added thickness mostly repeats.", "note": "This is one small glass. Its step scatters from glass to glass by 0.6 to 1.2 V, depending on the layer, so only the mean of many is a prediction. A state's shares are as our DFT code divides it among the atoms, and another division would give other shares.", "caution": "Some of these results are doubtful; see the notes after them.", "zero_of_the_shifts": "The blank only adds HfO₂ to HfO₂, which should shift nothing, yet its vacuum step lies 0.26 ± 0.05 V from that of the stack with no layer, for an unknown cause. So the zero of these shifts is unsure by about that much, and those from the blank were mostly more negative than the measured ones. This layer's mean shift is negative from the blank and positive from the stack with no layer, so the calculation doesn't show which way it moves a threshold.", "threshold_shift_of_all_cells_V": {"mean": -0.226, "standard_error": 0.082, "cells": 126, "mean_from_the_stack_with_no_layer": 0.037}, "r2SCAN": {"vacuum_step_hafnia_less_silica_eV": -1.255, "slab_gap_eV": 3.685, "highest_filled_state_shares": {"Si": 0.0, "O": 0.95, "Hf": 0.05, "W": 0.0, "Ho": 0.0}, "lowest_empty_state_shares": {"Si": 0.01, "O": 0.39, "Hf": 0.05, "W": 0.54, "Ho": 0.02}, "threshold_shift_V": -0.218, "largest_force_left_eV_per_angstrom": 0.068, "dopants": {"Ho": {"effective_coordination_number": 5.42, "oxygen_bond_angstrom": 2.265, "share_of_its_oxygens_on_Si": 0.11, "share_of_its_oxygens_on_Hf": 0.44}, "W": {"effective_coordination_number": 4.35, "oxygen_bond_angstrom": 1.826, "share_of_its_oxygens_on_Si": 0.05, "share_of_its_oxygens_on_Hf": 0.53}}, "Si_O_Si_bridges": 46, "oxygens_on_one_Si": 4, "O_O_bonds": 0}, "structure_from_the_learned_potentials": {"cell_angstrom": [10.5, 10.5, 30.0], "elements": "Si Si O O O O O Si O O Si O O O Si O O O Si O O Si Si O O O O Si O O O O Si O Si O Si O Si O O O O O Si O Si Si Si O O Si Si O O O O O O Si O O O O O Si O Si Si O Si O O O O Hf O Hf Hf Hf O O O O O O Hf Hf Hf O O O Hf Hf Hf O O O O O Hf O O O O Hf Hf O O Hf O Hf O O O Hf Hf O O O Hf Hf O O Hf O Hf Hf O Hf O Hf O O O O O O O O O O O O W W O O O Ho Ho O Ho O W O O O O O O O O O O W Ho O O O", "tags": "00011101010000001100100100011011000111101101111110000000010110110001011022212212211211211212211211212222111122221212121212111122212211111111222211111111111111111111111111", "positions_angstrom": [[7.484, 8.54, 6.232], [7.099, 0.85, 6.22], [1.597, 6.34, 5.89], [5.299, 0.379, 12.011], [5.499, 4.619, 12.265], [8.671, 10.278, 11.836], [4.735, 9.194, 8.898], [1.506, 7.841, 11.018], [6.748, 2.186, 5.354], [0.489, 0.503, 10.888], [2.865, 2.581, 6.357], [6.34, 3.605, 7.465], [8.898, 7.745, 6.279], [1.711, 3.65, 5.92], [1.023, 4.974, 6.531], [5.766, 0.5, 7.12], [2.836, 4.878, 12.813], [8.12, 4.522, 11.915], [5.43, 6.338, 5.996], [4.28, 2.982, 5.717], [6.172, 2.32, 16.706], [6.027, 9.98, 8.371], [9.657, 0.68, 8.051], [9.962, 2.807, 11.442], [5.428, 6.012, 7.611], [2.886, 7.628, 7.846], [1.308, 4.886, 8.133], [3.993, 3.988, 12.14], [1.567, 6.439, 10.204], [9.919, 5.189, 6.339], [6.605, 0.29, 9.654], [0.215, 5.185, 12.484], [6.574, 5.019, 8.247], [10.076, 2.051, 8.845], [5.82, 3.424, 5.924], [1.792, 2.573, 10.203], [5.711, 1.17, 10.662], [4.072, 2.526, 12.889], [1.568, 5.871, 13.114], [6.456, 7.503, 5.566], [4.342, 1.511, 9.881], [9.899, 4.973, 10.002], [7.07, 8.876, 7.78], [1.895, 7.352, 12.501], [6.686, 4.126, 11.281], [6.522, 4.791, 9.824], [9.693, 4.423, 11.515], [4.802, 1.138, 13.38], [9.786, 9.896, 10.762], [3.097, 2.569, 7.956], [2.08, 8.963, 5.76], [1.762, 10.338, 6.591], [2.645, 7.499, 6.242], [8.332, 1.097, 7.24], [2.472, 10.2, 8.034], [7.482, 9.965, 5.42], [10.321, 6.966, 8.29], [2.574, 8.795, 10.271], [4.007, 6.961, 5.552], [0.524, 5.81, 9.192], [3.778, 0.232, 14.261], [2.395, 1.121, 5.836], [9.374, 10.029, 9.169], [3.821, 3.897, 10.498], [0.201, 0.15, 6.92], [9.241, 6.435, 7.169], [7.943, 5.784, 7.86], [0.321, 1.988, 10.312], [3.154, 8.936, 8.768], [0.01, 8.458, 11.0], [3.258, 2.669, 9.564], [5.884, 4.93, 5.268], [5.687, 4.142, 22.716], [5.689, 7.643, 22.709], [8.215, 0.649, 22.91], [0.18, 7.824, 20.688], [8.212, 7.647, 22.907], [4.431, 0.642, 24.293], [5.621, 0.789, 20.588], [9.68, 4.145, 24.305], [2.961, 7.639, 22.9], [1.271, 6.118, 14.656], [1.858, 4.043, 19.215], [0.44, 0.655, 22.712], [4.481, 2.647, 20.388], [9.673, 2.314, 20.809], [4.432, 4.14, 24.298], [8.22, 2.394, 19.366], [2.698, 9.322, 18.76], [5.72, 2.394, 24.673], [8.698, 2.71, 17.323], [0.436, 4.142, 22.722], [9.681, 7.646, 24.294], [7.974, 5.83, 19.116], [0.412, 3.97, 20.626], [3.281, 2.388, 24.728], [3.914, 7.751, 18.784], [9.276, 4.34, 19.497], [0.472, 9.397, 24.656], [9.244, 6.306, 17.469], [1.849, 9.393, 23.189], [0.438, 7.641, 22.711], [2.965, 0.645, 22.902], [3.282, 9.39, 24.714], [3.822, 5.698, 20.969], [0.31, 0.622, 20.565], [5.318, 4.527, 20.619], [6.16, 1.218, 14.252], [8.531, 5.9, 24.726], [9.684, 0.646, 24.296], [5.691, 0.652, 22.714], [1.845, 2.392, 23.202], [1.094, 5.91, 20.947], [5.72, 9.393, 24.66], [6.769, 6.649, 17.71], [7.097, 5.895, 23.198], [2.866, 2.162, 19.284], [8.212, 4.146, 22.919], [3.931, 0.274, 19.642], [3.282, 5.895, 24.724], [2.713, 6.034, 19.322], [7.099, 9.397, 23.197], [1.685, 2.283, 21.05], [6.428, 8.36, 15.854], [8.128, 9.536, 19.505], [6.968, 2.356, 21.019], [4.429, 7.64, 24.288], [1.844, 5.89, 23.201], [8.533, 9.396, 24.725], [0.67, 6.464, 16.46], [0.471, 5.897, 24.672], [7.096, 2.396, 23.204], [1.299, 7.651, 19.07], [9.366, 0.618, 19.001], [6.745, 9.604, 20.968], [3.888, 10.025, 16.956], [9.707, 7.946, 15.713], [6.962, 5.687, 20.902], [9.582, 9.553, 20.946], [8.838, 7.513, 19.816], [8.533, 2.395, 24.732], [5.72, 5.894, 24.665], [0.472, 2.392, 24.675], [2.961, 4.141, 22.916], [2.843, 9.577, 15.431], [7.981, 7.327, 16.269], [8.516, 0.39, 15.3], [5.139, 4.84, 16.049], [8.205, 9.196, 17.511], [8.197, 1.23, 13.341], [4.642, 6.956, 16.822], [2.458, 6.137, 17.232], [10.154, 10.029, 16.457], [7.765, 6.121, 15.079], [9.905, 2.933, 16.029], [0.255, 4.438, 16.411], [6.618, 2.468, 11.175], [1.515, 0.679, 18.884], [1.639, 9.391, 20.935], [4.519, 5.043, 18.651], [1.234, 9.892, 14.73], [6.69, 3.927, 18.773], [0.57, 1.631, 16.244], [3.456, 7.972, 15.082], [3.713, 2.747, 17.531], [5.262, 3.687, 17.37], [6.629, 0.121, 16.358], [9.254, 2.952, 14.365], [6.822, 0.736, 18.907], [1.655, 8.984, 16.976]]}, "structure_after_r2SCAN": {"cell_angstrom": [10.5, 10.5, 30.0], "elements": "Si Si O O O O O Si O O Si O O O Si O O O Si O O Si Si O O O O Si O O O O Si O Si O Si O Si O O O O O Si O Si Si Si O O Si Si O O O O O O Si O O O O O Si O Si Si O Si O O O O Hf O Hf Hf Hf O O O O O O Hf Hf Hf O O O Hf Hf Hf O O O O O Hf O O O O Hf Hf O O Hf O Hf O O O Hf Hf O O O Hf Hf O O Hf O Hf Hf O Hf O Hf O O O O O O O O O O O O W W O O O Ho Ho O Ho O W O O O O O O O O O O W Ho O O O", "tags": "00011101010000001100100100011011000111101101111110000000010110110001011022212212211211211212211211212222111122221212121212111122212211111111222211111111111111111111111111", "positions_angstrom": [[7.484, 8.54, 6.232], [7.099, 0.85, 6.22], [1.597, 6.34, 5.89], [5.309, 0.377, 11.936], [5.541, 4.646, 12.25], [8.713, 10.359, 11.805], [4.735, 9.194, 8.898], [1.514, 7.852, 11.009], [6.748, 2.186, 5.354], [0.542, 0.5, 10.842], [2.865, 2.581, 6.357], [6.34, 3.605, 7.465], [8.898, 7.745, 6.279], [1.711, 3.65, 5.92], [1.023, 4.974, 6.531], [5.766, 0.5, 7.12], [2.884, 4.895, 12.824], [8.162, 4.508, 11.923], [5.43, 6.338, 5.996], [4.28, 2.982, 5.717], [6.31, 2.318, 16.509], [6.027, 9.98, 8.371], [9.657, 0.68, 8.051], [9.998, 2.798, 11.447], [5.428, 6.012, 7.611], [2.886, 7.628, 7.846], [1.308, 4.886, 8.133], [4.036, 4.018, 12.124], [1.568, 6.455, 10.192], [9.919, 5.189, 6.339], [6.64, 0.303, 9.622], [0.271, 5.193, 12.471], [6.574, 5.019, 8.247], [10.076, 2.051, 8.845], [5.82, 3.424, 5.924], [1.817, 2.598, 10.201], [5.754, 1.192, 10.623], [4.136, 2.548, 12.855], [1.618, 5.899, 13.1], [6.456, 7.503, 5.566], [4.394, 1.566, 9.847], [9.921, 4.961, 10.008], [7.07, 8.876, 7.78], [1.951, 7.37, 12.474], [6.725, 4.141, 11.276], [6.546, 4.798, 9.822], [9.737, 4.424, 11.525], [4.93, 1.181, 13.305], [9.817, 9.913, 10.75], [3.097, 2.569, 7.956], [2.08, 8.963, 5.76], [1.762, 10.338, 6.591], [2.645, 7.499, 6.242], [8.332, 1.097, 7.24], [2.472, 10.2, 8.034], [7.482, 9.965, 5.42], [10.321, 6.966, 8.29], [2.576, 8.809, 10.267], [4.007, 6.961, 5.552], [0.528, 5.813, 9.19], [3.962, 0.26, 14.223], [2.395, 1.121, 5.836], [9.396, 10.021, 9.159], [3.837, 3.938, 10.484], [0.201, 0.15, 6.92], [9.241, 6.435, 7.169], [7.943, 5.784, 7.86], [0.354, 1.992, 10.294], [3.154, 8.936, 8.768], [0.019, 8.469, 11.015], [3.282, 2.701, 9.557], [5.884, 4.93, 5.268], [5.806, 4.09, 22.473], [5.808, 7.59, 22.466], [8.334, 0.596, 22.667], [0.266, 7.756, 20.456], [8.331, 7.595, 22.664], [4.55, 0.59, 24.05], [5.717, 0.743, 20.342], [9.799, 4.092, 24.062], [3.08, 7.587, 22.657], [1.325, 6.205, 14.623], [2.001, 3.991, 18.995], [0.559, 0.603, 22.469], [4.602, 2.599, 20.089], [9.788, 2.305, 20.59], [4.551, 4.088, 24.056], [8.334, 2.391, 19.156], [2.732, 9.258, 18.59], [5.84, 2.342, 24.43], [8.844, 2.723, 17.137], [0.555, 4.09, 22.479], [9.8, 7.593, 24.051], [8.077, 5.814, 18.862], [0.544, 3.945, 20.384], [3.4, 2.336, 24.485], [3.999, 7.74, 18.586], [9.407, 4.353, 19.283], [0.591, 9.345, 24.413], [9.354, 6.388, 17.256], [1.968, 9.341, 22.946], [0.557, 7.589, 22.468], [3.084, 0.593, 22.66], [3.401, 9.338, 24.471], [3.969, 5.633, 20.753], [0.399, 0.599, 20.332], [5.464, 4.465, 20.39], [6.338, 1.309, 14.08], [8.65, 5.848, 24.484], [9.803, 0.594, 24.054], [5.81, 0.6, 22.471], [1.964, 2.34, 22.959], [1.248, 5.868, 20.739], [5.839, 9.341, 24.418], [6.876, 6.688, 17.486], [7.216, 5.843, 22.955], [2.972, 2.088, 19.024], [8.331, 4.093, 22.676], [3.989, 0.203, 19.485], [3.401, 5.843, 24.482], [2.864, 5.971, 19.111], [7.218, 9.345, 22.954], [1.804, 2.226, 20.8], [6.556, 8.468, 15.678], [8.241, 9.502, 19.292], [7.065, 2.321, 20.786], [4.548, 7.588, 24.045], [1.963, 5.837, 22.958], [8.652, 9.344, 24.482], [0.832, 6.659, 16.436], [0.59, 5.845, 24.43], [7.216, 2.344, 22.961], [1.323, 7.504, 18.785], [9.45, 0.621, 18.811], [6.854, 9.568, 20.731], [3.767, 10.115, 16.865], [9.781, 8.045, 15.486], [7.094, 5.639, 20.667], [9.701, 9.512, 20.716], [8.924, 7.481, 19.618], [8.652, 2.343, 24.489], [5.839, 5.842, 24.422], [0.592, 2.34, 24.432], [3.08, 4.089, 22.673], [2.955, 9.582, 15.284], [8.091, 7.408, 16.036], [8.698, 0.476, 15.102], [5.272, 4.827, 15.826], [8.378, 9.255, 17.292], [8.358, 1.416, 13.21], [4.759, 6.892, 16.638], [2.664, 6.096, 17.034], [10.299, 10.099, 16.24], [7.847, 6.2, 14.856], [10.116, 3.032, 15.916], [0.433, 4.519, 16.39], [6.668, 2.481, 11.152], [1.582, 0.621, 18.636], [1.736, 9.299, 20.644], [4.683, 5.046, 18.428], [1.366, 9.948, 14.567], [6.821, 3.918, 18.548], [0.752, 1.694, 16.099], [3.644, 7.998, 14.949], [3.822, 2.746, 17.298], [5.376, 3.672, 17.148], [6.877, 0.175, 16.172], [9.463, 3.08, 14.252], [6.909, 0.703, 18.664], [1.681, 8.801, 16.747]]}, "notes_on_the_results": {"known_limit": "Where our DFT code holds a lanthanide's 4f shell in the core, it uses pslibrary's PAW files with an added f projector. That projector was set by agreement with VASP, so a repeat in VASP isn't wholly independent. "}, "run_times": ["melt and quench of 2 cells with the learned potential PET-MAD, 64 runs (170 atoms): 2,266 to 6,085 s each on 4 vCPUs (AMD EPYC, Intel Xeon).", "r²SCAN relaxation in our DFT code, 127 runs (170 atoms): 151 to 2,371 s each on 16 vCPUs (AMD EPYC, Intel Xeon).", "HSE06 single point in our DFT code, 4 runs (170 atoms): 523 to 592 s each on 16 vCPUs (AMD EPYC)."]}